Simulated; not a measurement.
{"formula": "AuInSb", "space_group": "P3m1", "property": "electric field gradients and quadrupole couplings", "method": {"name": "r²SCAN+rVV10", "program": "dft", "known_error": "These runs use's own PAW data, which differ from the ground state's."}, "notes": ["The gradients are for atoms at rest. Vzz is the tensor's principal value of largest size. A coupling is the size of eQVzz/h, for the isotope's tabulated quadrupole moment Q (Stone, IAEA, INDC(NDS)-0833, 2021).", "Spin–orbit coupling is left out, which can move the gradients at and beside Au, In and Sb. In our tests it moved some heavy elements' by next to nothing, and Bi's in Bi₂Se₃ by over half."], "caution": "Some of these results are doubtful; see the notes after them.", "structure": {"cell": {"a": 4.078, "c": 5.049}, "sites": [["Au", "1a", 0, 0, 0], ["In", "1b", "1/3", "2/3", 0.3013], ["Sb", "1c", "2/3", "1/3", 0.7083]], "relaxed_in": "r²SCAN+rVV10", "starting_structure": "a calculated one from the Alexandria database"}, "values": {"sites": {"Au": {"Vzz_1e21_V_per_m2": 1.06, "asymmetry": 0.0, "Vzz_axis": "along c", "isotope": "197Au", "quadrupole_coupling_size_MHz": 14.1, "highest_NQR_line_MHz": 7.04}, "In": {"Vzz_1e21_V_per_m2": 1.14, "asymmetry": 0.0, "isotope": "115In", "quadrupole_coupling_size_MHz": 21.3, "highest_NQR_line_MHz": 3.54}, "Sb": {"Vzz_1e21_V_per_m2": null}}}, "ground_state": {"method": "r²SCAN+rVV10", "program": "dft", "energy_above_hull_meV_per_atom": 104, "magnetic_order": "none"}, "notes_on_the_results": {"notes": ["In 10²¹ V/m², Vzz comes out as +0.33 (asymmetry 0.00) at Sb. That isn't given as a value, since it changes much with the k-points.", "At Au, a coarser mesh of k-points changes the gradient by 7%.", "By Löwdin's projections in the DFT code, Au's d orbitals hold 9.61 electrons, and dxy + dx²−y² − (dxz + dyz)/2 − dz² is −0.02, with z along the axis of Vzz. These counts move charge from anions to cations, so they compare only between sites with like neighbours, and to about 0.03 electron. A positive imbalance makes Vzz more positive, but uneven p orbitals, which aren't counted, often outweigh it.", "The gradient at Au is less sure than the known error says. Those of linear gold(I) were 11 to 38% too small, and those of square-planar gold(III) up to 1.9 mm/s off, most of all where the measured one is near zero.", "At In, a coarser mesh of k-points may change the gradient by up to a quarter, or by 0.04 × 10²¹ V/m² where it is small.", "The remaining notes are on the crystal's structure and ground state.", "Another structure of this formula, one built by analogy with a form of AuTlSb, in space group Pna2_1, lies 65 meV per atom below the crystal."]}, "run_times": {"this_property": ["r²SCAN+rVV10 single point with electric field gradients (3 atoms, 13,122 k-points): 2.9 min on 4 vCPUs (Intel Xeon).", "r²SCAN+rVV10 single point with electric field gradients on a coarser k-mesh as a check (3 atoms, 6,174 k-points): 35 s on 4 vCPUs (Intel Xeon).", "r²SCAN+rVV10 single point (3 atoms, 3,584 k-points): 64 s on 4 vCPUs (Intel Xeon).", "Together these used 18 vCPU-minutes."]}}